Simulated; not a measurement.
{"formula": "MnNiGa2", "space_group": "P4/mmm", "property": "magnetic ground state among collinear orders", "method": {"name": "r²SCAN", "program": "dft", "known_error": "On metals of V to Ni other than oxides and halides in our tests, it told rightly whether a magnet has a net moment or is an antiferromagnet in 82 of 96, made strong magnets' net moments 14% too large on average, and gave moments to 13 of 22 that have no magnetic order. Its competing phases and elements may have used any of our builds. Put on one zero, their energies agreed within 0.13 meV per atom in nine of ten, but about one magnetic run in fifty ended in another state."}, "notes": ["The moments are spins alone, and a site's is that within a sphere whose radius is about 0.4 of its atom's shortest bond.", "The polarisation is averaged over about 0.1 eV.", "Moments that are too large can reverse the polarisation's sign, as they do in iron.", "In our tests r²SCAN made most magnetic metals' net moments too large, a few by over half. A weak moment can be several times too large, and even a large one may not be real."], "caution": "Some of these results are doubtful; see the notes after them.", "structure": {"cell": {"a": 2.775, "c": 6.706}, "sites": [["Mn", "1a", 0, 0, 0], ["Ni", "1b", 0, 0, 0.5], ["Ga", "2h", 0.5, 0.5, 0.2693]], "relaxed_in": "r²SCAN", "starting_structure": "a calculated one from the Alexandria database"}, "values": {"magnetic_order": "ferromagnetic", "kind_of_order_is_decided_in_this_method": true, "net_moment_μB_per_formula_unit": 3.05, "magnetisation_T": 0.69, "site_moments_μB": {"Mn": 3.29, "Ni": -0.09, "Ga": -0.06}, "spin_polarisation_at_fermi_level_percent": 8, "list_of_orders": [{"order": "parallel spins", "energy_meV_per_magnetic_atom": 0}, {"order": "spins opposed in none of the Mn–Mn pairs at 2.76 Å, none at 3.91 Å and all at 6.76 Å", "energy_meV_per_magnetic_atom": 1.0}, {"order": "spins opposed in 1/4 of the Mn–Mn pairs at 2.76 Å, half at 3.91 Å and none at 6.76 Å", "energy_meV_per_magnetic_atom": 45}, {"order": "spins opposed in half of the Mn–Mn pairs at 2.76 Å, half at 3.91 Å and none at 6.76 Å", "energy_meV_per_magnetic_atom": 83}, {"order": "spins opposed in all of the Mn–Mn pairs at 2.76 Å, none at 3.91 Å and none at 6.76 Å", "energy_meV_per_magnetic_atom": 124}]}, "ground_state": {"method": "r²SCAN", "program": "dft", "energy_above_hull_meV_per_atom": 62}, "notes_on_the_results": {"notes": ["By their coarse meshes of k-points, the list's energies can be several meV off.", "This is the lowest state found from eight collinear starts. The list's distances and energies, per Mn, are from rougher runs with fewer k-points, on the structure relaxed from parallel spins. With the two compared states relaxed and with the full k-points, the best other state lies 8.1 meV per Mn higher. The list leaves out further states, from +146 up."]}}